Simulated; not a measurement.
{"formula": "CsGdS2", "space_group": "R-3m", "property": "band gap", "method": {"name": "HSE06, without phonons or spin–orbit coupling", "program": "dft", "known_error": "In our tests on 150 semiconductors to which it gave 1 to 4 eV, HSE06 missed the measured gap by 0.3 eV on average, and was up to about 1 eV too narrow in ionic ones."}, "notes": ["Whether the gap is direct is judged in the zone of the magnetic cell, which is twice as large as the crystal's primitive cell and folds its bands.", "HSE06 with spin–orbit coupling isn't set up here for magnets.", "The remaining notes are on the crystal's structure and ground state.", "r²SCAN+rVV10 can choose the wrong magnetic order, or give one to a crystal that really has none."], "structure": {"cell": {"a": 4.106, "c": 24.085}, "sites": [["Cs", "3a", 0, 0, 0], ["Gd", "3b", 0, 0, 0.5], ["S", "6c", 0, 0, 0.2281]], "relaxed_in": "r²SCAN+rVV10", "starting_structure": "a measured one from the Crystallography Open Database"}, "values": {"band_gap_eV": 3.04, "gap_type": "indirect", "least_direct_gap_eV": 3.13, "band_gap_with_spin_orbit_eV": null}, "ground_state": {"method": "r²SCAN+rVV10", "program": "dft", "energy_above_hull_meV_per_atom": 0, "band_gap_eV": 2.46, "magnetic_order": "antiferromagnetic"}, "run_times": {"this_property": ["HSE06 single point with band energies (8 atoms, 36 k-points, bands at 3 k-points, spin-polarised): 28 s on 16 vCPUs (AMD EPYC)."]}}